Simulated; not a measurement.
{"formula": "Ca4FeN4", "space_group": "Ibca", "property": "magnetic ground state among collinear orders", "method": {"name": "r²SCAN", "program": "dft", "known_error": "On insulators without a U in our tests, it told rightly whether a magnet has a net moment or is an antiferromagnet in 124 of 135, missed measured ordered moments by 0.4 μB on average, and gave an order to 9 of 22 that really have none. Its competing phases and elements may have used any of our builds. Put on one zero, their energies agreed within 0.13 meV per atom in nine of ten, but about one magnetic run in fifty ended in another state."}, "notes": ["The moments are spins alone, and a site's is that within a sphere whose radius is about 0.4 of its atom's shortest bond.", "A label such as N2 counts that element's sites, in the structure's order."], "caution": "Some of these results are doubtful; see the notes after them.", "structure": {"cell": {"a": 6.826, "b": 6.938, "c": 22.241}, "sites": [["Ca", "8d", 0.25, 0.0021, 0], ["Ca", "8e", 0, 0.25, 0.1107], ["Ca", "16f", 0.1711, 0.1022, 0.3067], ["Fe", "8e", 0, 0.25, 0.4217], ["N", "8e", 0, 0.25, 0.2205], ["N", "8e", 0, 0.25, 0.4992], ["N", "16f", 0.1501, 0.1, 0.8826]], "relaxed_in": "r²SCAN", "starting_structure": "a calculated one from the Open Quantum Materials Database"}, "values": {"magnetic_order": "antiferromagnetic", "kind_of_order_is_decided_in_this_method": true, "net_moment_μB_per_formula_unit": 0.0, "site_moments_μB": {"Fe": [1.49, -1.49], "N2": [0.07, -0.07], "N3": [0.04, -0.04]}, "list_of_orders": [{"order": "spins opposed in all of the Fe–Fe pairs at 4.87 Å, none at 4.92 Å and all at 8.37 Å", "energy_meV_per_magnetic_atom": -8.9}, {"order": "the ground state's order (spins opposed in all of the Fe–Fe pairs at 4.87 Å, none at 4.92 Å and none at 8.37 Å)", "energy_meV_per_magnetic_atom": -8.8}, {"order": "spins opposed in half of the Fe–Fe pairs at 4.87 Å, half at 4.92 Å and half at 8.37 Å", "energy_meV_per_magnetic_atom": -8.3}, {"order": "spins opposed in 2/3 of the Fe–Fe pairs at 4.87 Å, all at 4.92 Å and all at 8.37 Å", "energy_meV_per_magnetic_atom": -7.8}, {"order": "parallel spins", "energy_meV_per_magnetic_atom": 0}]}, "ground_state": {"method": "r²SCAN", "program": "dft", "energy_above_hull_meV_per_atom": 0}, "notes_on_the_results": {"notes": ["By their coarse meshes of k-points, the list's energies can be several meV off.", "Spins are opposed in all of the Fe–Fe pairs at 4.87 Å and in none at 4.92 Å. The spins form (011) layers 1.0 to 2.3 Å apart, two up and two down.", "This is the lowest state found from 13 collinear starts. The list's distances and energies, per Fe, are from rougher runs with fewer k-points, on the structure relaxed from parallel spins. With the full k-points, and relaxed only where that promised a gain, this state lies 8.7 meV per Fe below parallel spins. Relaxing this order promised next to no gain, so its structure is the one to which the parallel start relaxed. The order that is lowest in the list has no final run to set against this one, so the pattern of the opposed spins is in doubt. The list leaves out further states, from −7.8 up.", "Without a U, the gap in r²SCAN of a compound with moments on an open d shell can be several times too narrow."]}}